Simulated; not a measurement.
{"material": "Fd-3m LiGa(111) on Fm-3m NiSi₂(111)", "family": "joints between two conductors", "design": {"substrate": "NiSi2", "film": "LiGa", "fit": 1}, "method": "One abrupt interface between two stoichiometric slabs in vacuum, at 0 K, with the film strained to the substrate. Indices are on the axes of each space group's standard setting. Each crystal was relaxed beforehand in r²SCAN+rVV10 in VASP. The learned potential PET-MAD ranked its faces and endings, and with D3 chose the arrangement, and but for magnetic metals and some other magnets set the film's thinning and inner displacements and each slab's far face, which DFT holds as they are. r²SCAN+rVV10 in our DFT code (PAW, 480 eV, dipole correction) relaxed up to 6 Å on each side of the interface, and the same atoms of each slab alone, for up to three pairs of endings. The values are those of the pair with the highest work of separation less the cost of its two cuts, which is the potential's less what the bare slabs gain in DFT.", "check_against_measurements": {"summary": "The works were compared with published values for 30 pairs. The 6 pairs of solid elements, whose values rest on estimated surface energies, were 0.27 J/m² off (root mean square), but the 24 of a metal on a carbide, nitride or boride, mostly measured as liquid drops and then raised by 28% (the median by which the solid metals' calculated surface energies exceed their liquids' measured surface tensions), were 1.3 J/m² too high on average, and their differences hardly beat predicting none (1.15 against 1.26 J/m²). The work functions of 41 faces, nearly all of elements, were 0.31 eV off, and 0.11 eV too low on average. Works between other compounds, and the distance, are unchecked. About a fifth of the library was added after this comparison: most of its magnets, ordered alloys and semimetals, every crystal of over 24 atoms, and those with Pr, Nd or a noble gas.", "properties": {"work of separation": {"bar": "missed, with an error in a change of 1.18 J/m², against a bar of 0.45 and 1.44 for predicting no change", "least_change_taken_as_resolved": "1.45 J/m²"}, "contact potential": {"bar": "missed, with an error in a change of 0.41 eV, against a bar of 0.30 and 0.82 for predicting no change", "least_change_taken_as_resolved": "0.45 eV"}}}, "warnings": ["Nothing tests how far the two crystals would react in time, or whether this interface could be grown. Other faces, endings or oxygen contents can give very different values."], "substrate": {"formula": "NiSi2", "space_group": "Fm-3m", "lattice_lengths_A": [5.375, 5.375, 5.375], "face": "(111)", "cells_in_the_ending": 1, "outer_planes_before_relaxing": "Si, Ni at 0.8 Å, Si at 1.6 Å", "on_the_relaxed_bare_face": "each element's outermost atom lies at a depth of 0.0 Å for Si and 0.7 Å for Ni", "bare_work_function_eV": 4.65}, "film": {"formula": "LiGa", "space_group": "Fd-3m", "lattice_lengths_A": [6.139, 6.139, 6.139], "face": "(111)", "cells_in_the_ending": 1, "outer_planes_before_relaxing": "Li, Ga at 0.9 Å, Ga at 1.8 Å, Li at 2.7 Å", "on_the_relaxed_bare_face": "each element's outermost atom lies at a depth of 0.0 Å for Li and 1.1 Å for Ga", "note": "The lattice lengths are the unstrained crystal's, and the bare levels the strained film's.", "bare_work_function_eV": 3.2}, "fit": "3 cells of LiGa(111) on 4 of NiSi₂(111), with [11-2] along [10-1], in 50.0 Å² and 96 atoms; the film is strained by +1.1% and +1.1% in the plane and +0.0% along its normal", "values": {"work_of_separation_J_per_m2": 1.47, "shortest_distance_across_A": 2.52, "contact_potential_eV": -1.45}, "standard_errors": {}, "definitions": {"work_of_separation_J_per_m2": "The energy to part the interface into two relaxed slabs, with the film still strained.", "shortest_distance_across_A": "The shortest distance between an atom of the substrate and one of the film.", "contact_potential_eV": "The film's work function less the substrate's, on the bare faces that join."}, "search": ["the learned potential PET-MAD, with D3's dispersion, relaxed 32 placings, and has a work of separation of 1.69 J/m² for this one", "NiSi₂ ends, before relaxing and in one cell of its face, in Si, Ni at 0.8 Å, Si at 1.6 Å", "LiGa ends, before relaxing and in one cell of its face, in Li, Ga at 0.9 Å, Ga at 1.8 Å, Li at 2.7 Å"], "other_endings": [], "bonding": "shortest distance across 2.52 Å (Li–Si, the film's atom first); contacts within 1.17 times their covalent radii and 0.7 Å of both atoms' shortest: Li–Si 12.0 per nm² at 2.52–2.63 Å, Li–Ni 6.0 per nm² at 2.57–2.58 Å, Ga–Si 6.0 per nm² at 2.60 Å", "structure": {"cell_A": [[7.601, 0.0, 0.0], [-3.8, 6.582, 0.0], [0.0, 0.0, 40.32]], "symbols": "Si Ni Si Si Ni Si Si Ni Si Si Ni Si Si Ni Si Si Ni Si Si Ni Si Si Ni Si Si Ni Si Si Ni Si Si Ni Si Si Ni Si Si Ni Si Si Ni Si Si Ni Si Si Ni Si Li Ga Ga Li Li Ga Ga Li Li Ga Ga Li Li Ga Ga Li Li Ga Ga Li Li Ga Ga Li Li Ga Ga Li Li Ga Ga Li Li Ga Ga Li Li Ga Ga Li Li Ga Ga Li Li Ga Ga Li", "substrate_atoms": 48, "positions_from_the_learned_potential_A": [[-0.0, 2.2, 7.24], [7.6, 0.0, 8.0], [1.9, 1.1, 8.72], [7.6, 0.0, 10.29], [1.9, 1.1, 11.08], [-0.0, 2.2, 11.83], [1.9, 1.11, 13.39], [-0.0, 2.19, 14.14], [7.58, 0.01, 14.92], [0.0, 2.19, 16.55], [7.44, 0.02, 17.18], [1.79, 0.91, 18.1], [-1.9, 5.49, 7.24], [5.7, 3.3, 8.0], [-0.0, 4.39, 8.72], [5.7, 3.29, 10.29], [-0.0, 4.39, 11.08], [-1.9, 5.49, 11.83], [-0.01, 4.39, 13.39], [-1.91, 5.5, 14.15], [-1.88, 3.31, 14.92], [-1.94, 5.56, 16.5], [-1.8, 3.42, 17.18], [0.22, 4.39, 18.1], [3.8, 2.2, 7.24], [3.8, 0.0, 8.0], [5.7, 1.1, 8.72], [3.8, 0.0, 10.29], [5.7, 1.1, 11.08], [3.8, 2.2, 11.83], [5.71, 1.09, 13.39], [3.82, 2.19, 14.15], [3.8, 0.0, 14.92], [3.89, 2.19, 16.5], [-0.0, 6.58, 17.18], [5.59, 1.28, 18.1], [1.9, 5.49, 7.24], [1.9, 3.3, 8.0], [3.8, 4.39, 8.72], [1.9, 3.29, 10.29], [3.8, 4.39, 11.08], [1.9, 5.49, 11.83], [3.8, 4.39, 13.4], [1.89, 5.46, 14.15], [1.9, 3.26, 14.92], [1.85, 5.41, 16.5], [1.97, 3.14, 17.18], [3.8, 4.39, 17.85], [-1.25, 4.38, 33.08], [3.82, 4.38, 32.06], [5.09, 2.19, 31.35], [-1.25, 4.38, 30.36], [3.82, 4.38, 29.41], [5.09, 2.18, 28.54], [-1.25, 4.38, 27.65], [3.82, 4.38, 26.77], [5.09, 2.18, 25.88], [-1.25, 4.38, 24.99], [3.82, 4.38, 24.04], [5.1, 2.14, 23.2], [-1.28, 4.36, 22.26], [3.82, 4.37, 21.31], [5.21, 1.86, 20.58], [2.77, 2.72, 19.57], [2.55, 6.57, 33.08], [0.02, 6.57, 32.06], [1.29, 4.38, 31.35], [2.55, 6.57, 30.36], [0.01, 6.57, 29.41], [1.28, 4.38, 28.54], [2.55, 6.57, 27.65], [0.02, 6.57, 26.77], [1.28, 4.38, 25.88], [2.55, 6.57, 24.99], [0.02, 6.57, 24.15], [1.23, 4.38, 23.19], [2.58, 6.55, 22.26], [0.02, 6.57, 21.57], [0.94, 4.42, 20.56], [-1.84, 4.26, 19.58], [2.55, 2.19, 33.08], [0.02, 2.18, 32.06], [-2.51, 6.57, 31.35], [2.55, 2.18, 30.36], [0.01, 2.18, 29.41], [-2.52, 6.57, 28.54], [2.55, 2.18, 27.65], [0.02, 2.18, 26.77], [-2.52, 6.57, 25.88], [2.55, 2.18, 24.99], [0.02, 2.18, 24.11], [1.32, 0.03, 23.2], [2.55, 2.22, 22.26], [0.02, 2.18, 21.46], [1.5, 0.26, 20.57], [2.94, 6.15, 19.59]], "relaxed_positions_A": [[-0.0, 2.2, 7.24], [7.6, 0.0, 8.0], [1.9, 1.1, 8.72], [7.6, 0.0, 10.29], [1.9, 1.1, 11.08], [-0.0, 2.2, 11.83], [1.91, 1.11, 13.4], [0.0, 2.19, 14.15], [7.57, 0.01, 14.94], [0.01, 2.19, 16.57], [7.47, 0.01, 17.19], [1.82, 0.93, 18.08], [-1.9, 5.49, 7.24], [5.7, 3.3, 8.0], [-0.0, 4.39, 8.72], [5.7, 3.29, 10.29], [-0.0, 4.39, 11.08], [-1.9, 5.49, 11.83], [-0.02, 4.39, 13.4], [-1.92, 5.52, 14.15], [-1.87, 3.32, 14.94], [-1.92, 5.56, 16.52], [-1.8, 3.4, 17.19], [0.19, 4.39, 18.08], [3.8, 2.2, 7.24], [3.8, 0.0, 8.0], [5.7, 1.1, 8.72], [3.8, 0.0, 10.29], [5.7, 1.1, 11.08], [3.8, 2.2, 11.83], [5.72, 1.08, 13.4], [3.84, 2.2, 14.15], [3.8, 0.0, 14.94], [3.9, 2.18, 16.52], [0.01, 6.58, 17.18], [5.62, 1.25, 18.08], [1.9, 5.49, 7.24], [1.9, 3.3, 8.0], [3.8, 4.39, 8.72], [1.9, 3.29, 10.29], [3.8, 4.39, 11.08], [1.9, 5.49, 11.83], [3.81, 4.39, 13.4], [1.89, 5.45, 14.15], [1.91, 3.26, 14.94], [1.87, 5.41, 16.52], [1.97, 3.16, 17.19], [3.81, 4.38, 17.9], [-1.25, 4.37, 33.12], [3.82, 4.37, 32.1], [5.08, 2.18, 31.39], [-1.25, 4.37, 30.4], [3.81, 4.37, 29.45], [5.08, 2.18, 28.58], [-1.25, 4.37, 27.69], [3.81, 4.37, 26.81], [5.08, 2.18, 25.92], [-1.25, 4.37, 25.03], [3.81, 4.37, 24.06], [5.09, 2.14, 23.22], [-1.28, 4.36, 22.28], [3.81, 4.38, 21.33], [5.21, 1.87, 20.57], [2.73, 2.72, 19.61], [2.55, 6.57, 33.12], [0.02, 6.57, 32.1], [1.28, 4.37, 31.39], [2.55, 6.57, 30.4], [0.01, 6.57, 29.45], [1.28, 4.37, 28.58], [2.55, 6.57, 27.69], [0.01, 6.57, 26.81], [1.28, 4.37, 25.92], [2.55, 6.57, 25.03], [0.01, 6.56, 24.18], [1.23, 4.38, 23.22], [2.57, 6.55, 22.29], [0.01, 6.57, 21.59], [0.95, 4.42, 20.56], [-1.81, 4.25, 19.61], [2.55, 2.18, 33.12], [0.02, 2.18, 32.1], [-2.52, 6.57, 31.39], [2.55, 2.18, 30.4], [0.01, 2.18, 29.45], [-2.52, 6.57, 28.58], [2.55, 2.18, 27.69], [0.01, 2.18, 26.81], [-2.52, 6.57, 25.92], [2.55, 2.18, 25.03], [0.01, 2.18, 24.14], [1.31, 0.02, 23.22], [2.55, 2.21, 22.28], [0.02, 2.18, 21.47], [1.49, 0.25, 20.57], [2.93, 6.16, 19.62]], "largest_force_eV_per_A": 0.011}, "run_times": ["structure search with the learned potential PET-MAD and D3 (96 atoms): 121 s on 16 vCPUs (Intel Xeon).", "r²SCAN+rVV10 relaxation of a slab in our DFT code, 3 runs (48 to 96 atoms): 67 to 245 s each on 16 vCPUs (Intel Xeon).", "r²SCAN+rVV10 single point of a slab in our DFT code, 3 runs (48 to 96 atoms): 61 to 184 s each on 16 vCPUs (Intel Xeon)."]}